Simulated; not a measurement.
{"formula": "Ta6PtSb", "space_group": "Pm-3", "property": "magnetic ground state among collinear orders", "method": {"name": "r²SCAN", "program": "dft", "known_error": "On metals with no moment on V to Ni or in an f shell in our tests, it told rightly whether a magnet has a net moment or is an antiferromagnet in 4 of 7, gave moments to 7 of 18 that have no magnetic order, and made weak magnets' moments several times too large. Its competing phases and elements may have used any of our builds. Put on one zero, their energies agreed within 0.13 meV per atom in nine of ten, but about one magnetic run in fifty ended in another state."}, "notes": ["The moments are spins alone, and a site's is that within a sphere whose radius is about 0.4 of its atom's shortest bond.", "The values with spin–orbit coupling rest on a further run, with no atom moved and the spins started along c. All the others leave it out.", "The polarisation is averaged over about 0.1 eV."], "caution": "Some of these results are doubtful; see the notes after them.", "values": {"magnetic_order": "ferromagnetic", "kind_of_order_is_decided_in_this_method": false, "net_moment_μB_per_formula_unit": 1.09, "magnetisation_T": 0.089, "site_moments_μB": {"Ta": 0.09, "Pt": 0.12}, "spin_polarisation_at_fermi_level_percent": 12, "with_spin_orbit": {"net_spin_moment_μB_per_formula_unit": 0.68}, "without_it_on_the_same_k_points": {"net_spin_moment_μB_per_formula_unit": 1.31}, "list_of_orders": [{"order": "parallel spins", "energy_meV_per_magnetic_atom": 0}, {"order": "no moments", "energy_meV_per_magnetic_atom": 1.1}]}, "structure": {"cell": {"a": 5.224}, "sites": [["Ta", "6f", 0.2473, 0, 0.5], ["Pt", "1a", 0, 0, 0], ["Sb", "1b", 0.5, 0.5, 0.5]], "relaxed_in": "r²SCAN", "starting_structure": "a calculated one, made by putting other elements into a structure from the Materials Project or the Crystallography Open Database and relaxing it with the learned potential PET-OMat"}, "ground_state": {"method": "r²SCAN", "program": "dft", "energy_above_hull_meV_per_atom": 76}, "notes_on_the_results": {"notes": ["By their coarse meshes of k-points, the list's energies can be several meV off.", "The magnetic order is undecided, since the lowest states are too close to rank with confidence. One of them has no moments, and the values are for another. DFT often gives a metal weak moments that the real one lacks, so this one's may not be real.", "This is the lowest state found from seven collinear starts. The list's distances and energies, per Ta or Pt atom, are from rougher runs with fewer k-points, on the structure relaxed from parallel spins. With the full k-points, and relaxed only where that promised a gain, the best other state lies 1.4 meV per Ta or Pt atom higher."]}}